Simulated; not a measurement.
{"formula": "Y3InS6", "space_group": "Pnnm", "property": "band gap under pressure", "method": {"name": "r²SCAN, from cells of slightly less and more volume with the shape and atoms relaxed, at 0 K", "program": "dft", "known_error": "In our tests of r²SCAN on nine mostly stiff crystals without moments, the gap's dE/d ln V was on average 1.0 eV from the measured one and its dE/dP 7 meV per GPa, though a soft crystal's error per GPa can be many times that."}, "notes": ["The remaining notes are on the crystal's structure and ground state.", "The gap in r²SCAN is typically 20 to 30% too narrow, by our tests."], "values": {"gap_slope_with_pressure_meV_per_GPa": -27.7, "gap_slope_with_log_volume_eV": 2.35, "least_direct_gap_slope_with_log_volume_eV": 2.35, "hydrostatic_bulk_modulus_GPa": 84.9}, "structure": {"cell": {"a": 13.511, "b": 16.473, "c": 3.847}, "sites": [["Y", "4g", 0.2486, 0.1073, 0], ["Y", "4g", 0.3105, 0.8543, 0], ["Y", "4g", 0.4611, 0.2757, 0], ["In", "2a", 0, 0, 0], ["In", "2c", 0, 0.5, 0], ["S", "4g", 0.1116, 0.8824, 0], ["S", "4g", 0.1126, 0.2539, 0], ["S", "4g", 0.1821, 0.7129, 0], ["S", "4g", 0.1919, 0.4796, 0], ["S", "4g", 0.404, 0.5862, 0], ["S", "4g", 0.4805, 0.1047, 0]], "relaxed_in": "r²SCAN", "starting_structure": "a calculated one from the Materials Project"}, "ground_state": {"method": "r²SCAN", "program": "dft", "energy_above_hull_meV_per_atom": 12, "band_gap_eV": 1.38, "magnetic_order": "none"}, "notes_on_the_results": {"notes": ["With 2% less and more volume (steps of 0.02 in ln V), and the shape and atoms relaxed, the pressure changes by +1.78 and −1.62 GPa, which is a bulk modulus of 84.9 GPa. Each 1% of volume changes a by 0.40%, b by 0.27% and c by 0.33%.", "The r²SCAN gap changes by −47 meV when squeezed and by +47 meV when stretched, so dE/d ln V is 2.35 eV and dE/dP is −27.7 meV per GPa.", "The gap stays direct, so the least direct gap has nearly the same slope.", "The remaining notes are on the crystal's structure and ground state.", "The crystal's relaxation began in space group P2_12_12 with 40 atoms in the primitive cell, and ended within 0.03 Å of the higher symmetry of space group Pnnm."]}, "run_times": {"this_property": ["r²SCAN relaxation in a fixed cell, 8 runs (40 atoms, 60 k-points): from 38 s (1 step) to 90 s (5 steps) on 16 vCPUs (AMD EPYC), summing to 8.5 min.", "r²SCAN single point with band energies, 3 runs (40 atoms, 12 k-points, bands at 21 k-points): 24 to 27 s each on 16 vCPUs, summing to 76 s.", "Together these used 2.6 vCPU-hours."]}}